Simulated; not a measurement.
{"formula": "LiScVCl6", "space_group": "P-31c", "property": "Bader charges", "method": {"name": "r²SCAN+U (U = 1 eV on V), with Bader's analysis of the density", "program": "our DFT code", "known_error": "In our tests on over 100 crystals, our DFT code's and VASP's mean charges of an element differed by 0.01 e in the median, and by about 0.3 e at most, in perchlorates, where our DFT code's match a calculation with all the electrons."}, "notes": ["A Bader charge is not an oxidation state: in a salt it's usually smaller, and in an alloy it also counts how the atoms share the space.", "Our own script averages the atoms' charges, and gives any maximum of the density on a bond between two like atoms of a non-metal or metalloid to those atoms.", "The remaining notes are on the crystal's structure and ground state.", "In our tests on five chlorides and bromides, the gap in r²SCAN with a U was up to 1.5 eV too narrow.", "r²SCAN+U can choose the wrong magnetic order, or give one to a crystal that really has none."], "caution": "The crystal's structure or ground state is in some doubt; see the notes after the results.", "structure": {"cell": {"a": 6.276, "c": 11.693}, "sites": [["Li", "2b", 0, 0, 0], ["Sc", "2c", "1/3", "2/3", 0.25], ["V", "2d", "2/3", "1/3", 0.25], ["Cl", "12i", -0.0004, 0.3447, 0.6292]], "relaxed_in": "r²SCAN+U (U = 1 eV on V)", "starting_structure": "a calculated one from the Alexandria database"}, "values": {"mean_charges_e": {"Li": 0.93, "Sc": 2.02, "V": 1.46, "Cl": -0.73}, "mean_basin_volumes_Å3": {"Li": 4.0, "Sc": 9.6, "V": 11.3, "Cl": 29.1}}, "ground_state": {"method": "r²SCAN+U", "program": "our DFT code", "energy_above_hull_meV_per_atom": 13, "magnetic_order": "ferromagnetic", "kind_of_order_is_decided_in_this_method": false}, "notes_on_the_results": {"notes": ["The remaining notes are on the crystal's structure and ground state.", "The magnetic order is undecided, since the lowest states are too close to rank with confidence."]}, "run_times": {"this_property": ["Our DFT code, r²SCAN+U single point with Bader charges (18 atoms, 144 k-points, spin-polarised): 12 s on 16 vCPUs (AMD EPYC)."]}}